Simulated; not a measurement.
{"formula": "NbV5Sb2", "space_group": "P-4m2", "property": "optical response and colour of a metal", "method": {"name": "r²SCAN", "program": "dft", "known_error": "In our tests on 21 metals, its reflectance near 633 nm missed the measured one by 4 percentage points in the median, but by 19 to 28 in copper, TiN and AuAl₂, and in an earlier test by 38 in VN."}, "notes": ["The spectrum is that of independent particles, without local fields or spin–orbit coupling. The free electrons' damping isn't calculated, but taken as 0.1 eV. The transitions between bands are smeared by 0.1 eV, and their lifetimes, which would smooth peaks and dips, are left out.", "A reflectance is a flat surface's at normal incidence, and the colour is that of its mirror reflection in daylight. They and ε are means over polarisations. The film is free-standing and has that mean ε, and the sunlight is AM1.5G. The sphere is far smaller than the wavelength, and a value for a range is a mean over photon energy.", "The lowest plasmon is taken as the first energy at which ε₁ rises through zero with an ε₂ under 2, or under 5 if that zero is sharp. The strongest peak of energy loss can lie far higher. Over 8 eV ε₁ often grazes zero, so the plasmon can be many eV wide, and another zero could have counted. Its energy hasn't been tested against measurement."], "values": {"unscreened_plasma_energy_of_free_electrons_eV": 1.9, "polarisation_of_plasmon_and_onset": "none, as they are those of the mean ε", "lowest_plasmon_eV": 20.21, "interband_onset_eV": null, "reflectance_percent": {"450 nm": 59, "550 nm": 60, "633 nm": 62, "650 nm": 62}, "permittivity_at_633_nm": {"ε1": -2.0, "ε2": 32}, "interband_ε2": {"0.5 eV": 82, "0.75 eV": 51, "1 eV": 40, "1.25 eV": 46, "1.5 eV": 38, "2 eV": 31, "3 eV": 18, "5 eV": 8.0}, "plasmonic_quality_−ε1/ε2_at_633_nm": 0.06, "colour_CIELAB": {"L*": 82, "a*": 1, "b*": 1, "C*": 1}, "sunlight_absorbed_by_an_opaque_piece_percent": 38, "daylight_through_a_10_nm_film_percent": 15, "width_of_hyperbolic_range_eV": 0.0, "absorption_of_a_small_sphere_in_water_um2_per_um3": {"400 to 700 nm": 11, "700 to 1350 nm": 3.2}, "mean_interband_ε2_from_800_to_2500_nm": 48}, "structure": {"cell": {"a": 4.969, "c": 5.001}, "sites": [["Nb", "1a", 0, 0, 0], ["V", "1d", 0, 0, 0.5], ["V", "4k", 0.2501, 0.5, 0.2405], ["Sb", "2g", 0, 0.5, 0.7342]], "relaxed_in": "r²SCAN", "starting_structure": "a calculated one from the Open Quantum Materials Database"}, "ground_state": {"method": "r²SCAN", "program": "dft", "energy_above_hull_meV_per_atom": 35, "magnetic_order": "none"}, "notes_on_the_results": {"notes": ["The mean ε₁ first rises through zero at 0.54 eV, but with an ε₂ of 76 that is too damped to count as a plasmon. The lowest zero that is sharp, or has little loss, is the plasmon at 20.21 eV.", "Up to 8 eV, the mean ε₂ of the transitions between bands has a local peak of 9.5 at 6.4 eV. It is already over 1 at 0.3 eV, the lowest energy that is looked at, so no onset is given. A clear window, in which it stays under 1 just above the plasmon, is looked for only where the plasmon lies under 5 eV.", "The absorption of a small sphere of it in water has no strong, clear peak between 0.5 and 5 eV, but rises to 55 μm² per μm³ by 5 eV. The sphere's plasmon needs ε₁ near −3.5 and a small ε₂.", "From 0.34 eV to 0.59 eV, ε₁ is negative for one polarisation and positive for another, and that is the widest of several such stretches. But to count as hyperbolic it has to be larger in size than ε₂ in both, and no such range is 0.05 eV wide. Within that stretch it comes nearest at 0.48 eV, where ε is −3.5 + 87i across c and 3.7 + 93i along c."]}, "run_times": {"this_property": ["r²SCAN single point with independent-particle optics (8 atoms, 432 k-points, 124 bands, k·p interpolation between the k-points): 84 s on 4 vCPUs (AMD EPYC)."]}}